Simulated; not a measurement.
{"formula": "Ba2NbO(PO4)2F", "space_group": "P2_1", "property": "piezoelectric response", "method": {"name": "r²SCAN, from the Berry phases and stresses of strained cells, the Born charges and the vibrations at Γ, at 0 K", "program": "dft", "known_error": "In our tests of r²SCAN on three crystals like wurtzite, d₃₃ was 2 to 20% from the measured one, and a soft crystal's coefficients, or those whose electrons' and atoms' parts largely cancel, can be much further off."}, "notes": ["The coefficients are the independent ones of one domain, in Voigt's notation, with x along a and y in the plane of a and b. e is for a held strain, and d for a free crystal. Both change sign in the inverted crystal.", "The remaining notes are on the crystal's structure and ground state.", "In a wide-gap oxide of Ti, V, Nb, Ta, Mo or W, the gap in r²SCAN is typically 0 to 15% below the measured edge of absorption, by our tests."], "caution": "Some of these results are doubtful; see the notes after them.", "values": {"largest_longitudinal_e_C_per_m2": 0.06, "largest_longitudinal_d_pC_per_N": 1.0, "largest_shear_d_pC_per_N": 1.5, "size_of_hydrostatic_d_pC_per_N": 0.2, "largest_longitudinal_g_mV_m_per_N": 11.5, "largest_thickness_coupling_k2_percent": 0.0, "largest_shear_thickness_coupling_k2_percent": 0.1, "largest_clamped_film_e31f_C_per_m2": 0.07, "largest_harvesting_figure_GPa": 0.05, "e_C_per_m2": {"e14": 0.03, "e16": 0.01, "e21": 0.03, "e22": -0.06, "e23": 0.02, "e25": -0.02, "e34": 0.04, "e36": 0.02}, "d_pC_per_N": {"d14": 0.7, "d16": 0.6, "d21": 0.4, "d22": -1.0, "d23": 0.4, "d25": -0.9, "d34": 0.8, "d36": 0.8}, "elastic_constants_GPa": {"C11": 99.8, "C12": 23.5, "C13": 31.3, "C22": 71.1, "C23": 26.5, "C33": 100, "C44": 48.7, "C55": 15.3, "C66": 21.8, "C15": 1.2, "C25": 3.1, "C35": 2.2, "C46": -1.0}}, "structure": {"cell": {"a": 7.099, "b": 7.197, "c": 9.028, "beta": 90.75}, "sites": [["Ba", "2a", 0.1694, 0, 0.0663], ["Ba", "2a", 0.1725, 0.2166, 0.5733], ["Nb", "2a", 0.4757, 0.3561, 0.2517], ["P", "2a", 0.3025, 0.7186, 0.4269], ["P", "2a", 0.3052, 0.5054, 0.9273], ["O", "2a", 0.1778, 0.5785, 0.5026], ["O", "2a", 0.1783, 0.642, 0.0049], ["O", "2a", 0.1885, 0.8758, 0.359], ["O", "2a", 0.1927, 0.3457, 0.8616], ["O", "2a", 0.2401, 0.2838, 0.2681], ["O", "2a", 0.4302, 0.6032, 0.8093], ["O", "2a", 0.4334, 0.6238, 0.3103], ["O", "2a", 0.4526, 0.8018, 0.5382], ["O", "2a", 0.4598, 0.4262, 0.0373], ["F", "2a", 0.2422, 0.9468, 0.7714]], "relaxed_in": "r²SCAN", "starting_structure": "a calculated one from the Materials Project"}, "ground_state": {"method": "r²SCAN", "program": "dft", "energy_above_hull_meV_per_atom": 0, "magnetic_order": "none"}, "notes_on_the_results": {"notes": ["The longitudinal e is largest in size along b, at −0.06 C/m². Of that, −0.03 comes from the electrons with the atoms held, and −0.03 from the atoms' shifts.", "A plate's most nearly longitudinal thickness vibration has a coupling k² of under 0.1%, however the plate is cut. A shear thickness vibration's k² is up to 0.1%, with the normal along (x, y, z) = (0.70, 0.00, 0.72). Its motion is along (x, y, z) = (0.00, 1.00, 0.00), with an e of 0.05 C/m² in size and a stiffness at zero field of 34.6 GPa. The static permittivity along that normal is 9.7.", "In a film that its substrate holds in the plane, the transverse coefficient e₃₁,f, which is the charge on its faces for a stretch in the plane, is up to 0.07 C/m² in size, with the film's normal along (x, y, z) = (0.48, 0.59, 0.65). With that normal, e₃₁,f is −0.07 C/m² for a stretch along (x, y, z) = (−0.27, 0.81, −0.52), against +0.01 for one across that. Of the −0.07, −0.01 comes from the electrons with the atoms held, and −0.06 from the atoms' shifts, to which the vibration at 203 cm⁻¹ (51% O, 29% F and 11% Nb, by kinetic energy) gives −0.07. The harvesting figure e₃₁,f²/ε is up to 0.05 GPa, with the normal along (x, y, z) = (0.57, 0.57, 0.59), where the film's relative permittivity is 9.9.", "In size, the largest longitudinal d is 1.0 pC/N, along b. The largest voltage coefficient g of a plate with electrodes on its faces, which is d over the free crystal's permittivity, both along its normal, is 11.5 mV m/N, along b. The largest shear coefficient of any cut is 1.5 pC/N in size, with the field along (x, y, z) = (0.49, 0.67, 0.55), and the shear in the plane normal to the field. The hydrostatic coefficient, which is the polarisation that an equal pressure on all sides gives, is 0.2 pC/N in size. For a field along the polar axis, in whichever sense gives the larger result, the least of the three principal strain coefficients is −0.9 pC/N.", "No total e here reaches 0.1 C/m², and two programs' values can differ by 0.02 C/m², so e and the figures that follow from it are rough."]}, "run_times": {"this_property": ["r²SCAN DFPT Γ-point phonons, permittivity and Born charges with their ground state (30 atoms, 24 k-points, further k-points of its own for the field's response): 76 s on 16 vCPUs (AMD EPYC).", "r²SCAN single point with Berry-phase polarisation, 9 runs (30 atoms, 48 k-points): 10 to 27 s each on 16 vCPUs, summing to 2.0 min.", "Together these used 52 vCPU-minutes."]}}